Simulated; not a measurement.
{"series": "XPS lines: A vacancy of O (4-fold in the interior), in a stack of monoclinic HfO₂(001) between TaN(001) electrodes, by its depth", "what_changes": "its depth. The atom with the hole differs too, as each member says", "about": "These values are gathered from the members' own records, and the series may have further members that aren't given here. A pair of members is compared in the methods that have both. The methods disagree on it if two put it in opposite orders, each by more than any stated margin, and it's otherwise too close to tell if one is within that margin. Signs are counted likewise. A percentage is null where the mean size is within the margin. Agreement between methods doesn't show that they're right.", "quantities": [{"quantity": "the change that the defect makes in an atom's Hf 4f binding energy, in eV", "methods_and_checks": ["XPS binding energies by ΔSCF in VASP 6.6.1, with plane waves to 420 eV and PAW potentials, in the meta-GGA r²SCAN, the meta-GGA LAK and the GGA PBEsol, each self-consistent. A binding energy is the total energy with one core electron taken from one atom, less the ground state's, with the atoms held. The valence electrons relax about the hole. The hole is spherical and has no spin, and the other core electrons are frozen, so there are no multiplets, spin–orbit splittings, satellites or widths. The structures were relaxed beforehand in our DFT code's r²SCAN. The runs have the one k-point (¼, ¼, 0), 0.2 eV of Gaussian smearing and no spin. The electron goes to the Fermi level, so the cell stays neutral. The hole's periodic images are removed by this study's own model of a Gaussian charge between grounded plates, with the oxide's calculated optical permittivity. The metal's electrons screen the hole, partly on its own atom, whose gain is counted in the bands within about 1 eV of the Fermi level. Holes are made only in the metal and within about 5.5 Å of it, since in so small a cell a further one and its images can pull the oxide's conduction band down to the Fermi level. The defect has the lowest form that a search found near its site, from starts that were built by rule or proposed by learned potentials. It's named as it was built, and its bonds show what it became. Only a few of the added and near atoms have a hole. Most near ones were picked for a bond to an added atom or for the largest change of their potential in our DFT code, so they aren't typical. The Fermi level sets its charge. Its own images are removed by that model too, with the static permittivity and a charge that is fitted to the far atoms' levels. Each binding energy is calculated as a difference from the same line in a gas. A shift uses no measured value. Against measurements, this study's HSE06 values (r²SCAN's at metals) were off on average by 0.32 eV (28.4%) in 55 shifts of atoms at interfaces or defects (with the right sign in 50 of the 51 of 0.3 eV or more), 0.33 eV (12.1%) in 16 shifts between layers (with the right sign in 16 of the 16 of 0.3 eV or more) and 0.42 eV (42% of a typical shift of 1 eV) in 38 lines counted from another element's or from a metal's Fermi level. Our marks are 25% with nine right signs in ten for each of the first two groups, and 0.5 eV for the third. By those, the first misses. Without GeO₂'s values, whose miss led us to change Ge's PAW file, the first group was 0.29 eV (26.6%) off, and the first misses. 49 more measured values have no calculated one. A measured peak's assignment to a bonding is itself often inferred, and some were measured on another shell, as Ga's and Ge's 3d. As a test of the frozen core, HSE06's shifts between gas molecules were set against all-electron ΔSCF in PySCF: Hf 4f was, on average over 3 shifts, 0.29 eV (21%) too large. Each value is one atom's, in one small model, and atoms of one bonding differ by a few tenths of an eV in a glass. The core is frozen but for the hole."], "members": [{"member": "a vacancy of O (built at O132), 2.0 Å into the monoclinic HfO₂(001) from the electrode's outer plane at interface 1: Hf142, 2.0 Å from the defect's centre, with bonds to four O and one N", "note": "With the defect, N121 lies 2.4 Å from its own site in the clean stack; N121 has moved onto the site of O132. In r²SCAN, LAK and PBEsol the hole on Hf142 with the defect takes much of an electron from the metal, so its line is a well-screened state's, up to about 1 eV under the poorly screened one. In r²SCAN, LAK and PBEsol the hole on Hf142 in the clean stack takes much of an electron from the metal, so its line is a well-screened state's, up to about 1 eV under the poorly screened one.", "r²SCAN": -0.19, "LAK": -0.16, "PBEsol": -0.23}, {"member": "a vacancy of O (built at O308), 1.9 Å into the monoclinic HfO₂(001) from the electrode's outer plane at interface 2: Hf299, 2.6 Å from the defect's centre, with bonds to five O and one N", "note": "With the defect, N7 lies 1.8 Å from its own site in the clean stack; N7 has moved onto the site of O308. In r²SCAN and PBEsol the hole on Hf299 with the defect takes much of an electron from the metal, so its line is a well-screened state's, up to about 1 eV under the poorly screened one. In r²SCAN, LAK and PBEsol the hole on Hf299 in the clean stack takes much of an electron from the metal, so its line is a well-screened state's, up to about 1 eV under the poorly screened one.", "r²SCAN": -0.47, "LAK": -0.47, "PBEsol": -0.43}], "agreement": {"margin": 0.1, "all methods": {"on_each_member's_sign": {"agree": 2, "disagree": 0}, "on_each_pair's_order": {"agree": 1, "disagree": 0}}, "LAK against r²SCAN": {"on_each_member's_sign": {"agree": 2, "disagree": 0}, "on_each_pair's_order": {"agree": 1, "disagree": 0}, "mean_difference": 0.015, "mean_absolute_difference_as_percent_of_the_mean_size": 4.5, "mean_absolute_difference_in_changes_between_members_as_percent_of_their_mean_size": 10.7}, "PBEsol against r²SCAN": {"on_each_member's_sign": {"agree": 2, "disagree": 0}, "on_each_pair's_order": {"agree": 1, "disagree": 0}, "mean_difference": 0.0, "mean_absolute_difference_as_percent_of_the_mean_size": 12.1, "mean_absolute_difference_in_changes_between_members_as_percent_of_their_mean_size": 28.6}}}, {"quantity": "the change that the defect makes in an atom's N 1s binding energy, in eV", "methods_and_checks": ["XPS binding energies by ΔSCF in VASP 6.6.1, with plane waves to 420 eV and PAW potentials, in the meta-GGA r²SCAN, the meta-GGA LAK and the GGA PBEsol, each self-consistent. A binding energy is the total energy with one core electron taken from one atom, less the ground state's, with the atoms held. The valence electrons relax about the hole. The hole is spherical and has no spin, and the other core electrons are frozen, so there are no multiplets, spin–orbit splittings, satellites or widths. The structures were relaxed beforehand in our DFT code's r²SCAN. The runs have the one k-point (¼, ¼, 0), 0.2 eV of Gaussian smearing and no spin. The electron goes to the Fermi level, so the cell stays neutral. The hole's periodic images are removed by this study's own model of a Gaussian charge between grounded plates, with the oxide's calculated optical permittivity. The metal's electrons screen the hole, partly on its own atom, whose gain is counted in the bands within about 1 eV of the Fermi level. Holes are made only in the metal and within about 5.5 Å of it, since in so small a cell a further one and its images can pull the oxide's conduction band down to the Fermi level. The defect has the lowest form that a search found near its site, from starts that were built by rule or proposed by learned potentials. It's named as it was built, and its bonds show what it became. Only a few of the added and near atoms have a hole. Most near ones were picked for a bond to an added atom or for the largest change of their potential in our DFT code, so they aren't typical. The Fermi level sets its charge. Its own images are removed by that model too, with the static permittivity and a charge that is fitted to the far atoms' levels. Each binding energy is calculated as a difference from the same line in a gas, and put on an absolute scale by the measured N 1s at 405.56 eV in NH₃ (as given in Huang, J. Chem. Theory Comput., 20, 7990, 2024). A shift uses no measured value. Against measurements, this study's HSE06 values (r²SCAN's at metals) were off on average by 0.32 eV (28.4%) in 55 shifts of atoms at interfaces or defects (with the right sign in 50 of the 51 of 0.3 eV or more), 0.33 eV (12.1%) in 16 shifts between layers (with the right sign in 16 of the 16 of 0.3 eV or more) and 0.42 eV (42% of a typical shift of 1 eV) in 38 lines counted from another element's or from a metal's Fermi level. Our marks are 25% with nine right signs in ten for each of the first two groups, and 0.5 eV for the third. By those, the first misses. Without GeO₂'s values, whose miss led us to change Ge's PAW file, the first group was 0.29 eV (26.6%) off, and the first misses. 49 more measured values have no calculated one. A measured peak's assignment to a bonding is itself often inferred, and some were measured on another shell, as Ga's and Ge's 3d. As a test of the frozen core, HSE06's shifts between gas molecules were set against all-electron ΔSCF in PySCF: N 1s was, on average over 5 shifts, 0.07 eV (2%) off. Each value is one atom's, in one small model, and atoms of one bonding differ by a few tenths of an eV in a glass. The core is frozen but for the hole."], "members": [{"member": "a vacancy of O (built at O132), 2.0 Å into the monoclinic HfO₂(001) from the electrode's outer plane at interface 1: N121, 0.2 Å from the defect's centre, with bonds to two Hf and one Ta", "note": "With the defect, N121 lies 2.4 Å from its own site in the clean stack; N121 has moved onto the site of O132.", "r²SCAN": -0.49, "LAK": -0.48, "PBEsol": -0.57}, {"member": "a vacancy of O (built at O308), 1.9 Å into the monoclinic HfO₂(001) from the electrode's outer plane at interface 2: N7, 0.8 Å from the defect's centre, with bonds to three Ta and two Hf", "note": "With the defect, N7 lies 1.8 Å from its own site in the clean stack; N7 has moved onto the site of O308.", "r²SCAN": -0.84, "LAK": -0.85, "PBEsol": -0.88}], "agreement": {"margin": 0.1, "all methods": {"on_each_member's_sign": {"agree": 2, "disagree": 0}, "on_each_pair's_order": {"agree": 1, "disagree": 0}}, "LAK against r²SCAN": {"on_each_member's_sign": {"agree": 2, "disagree": 0}, "on_each_pair's_order": {"agree": 1, "disagree": 0}, "mean_difference": 0.0, "mean_absolute_difference_as_percent_of_the_mean_size": 1.5, "mean_absolute_difference_in_changes_between_members_as_percent_of_their_mean_size": 5.7}, "PBEsol against r²SCAN": {"on_each_member's_sign": {"agree": 2, "disagree": 0}, "on_each_pair's_order": {"agree": 1, "disagree": 0}, "mean_difference": -0.06, "mean_absolute_difference_as_percent_of_the_mean_size": 9.0, "mean_absolute_difference_in_changes_between_members_as_percent_of_their_mean_size": 11.4}}}, {"quantity": "the change that the defect makes in an atom's O 1s binding energy, in eV", "methods_and_checks": ["XPS binding energies by ΔSCF in VASP 6.6.1, with plane waves to 420 eV and PAW potentials, in the meta-GGA r²SCAN, the meta-GGA LAK and the GGA PBEsol, each self-consistent. A binding energy is the total energy with one core electron taken from one atom, less the ground state's, with the atoms held. The valence electrons relax about the hole. The hole is spherical and has no spin, and the other core electrons are frozen, so there are no multiplets, spin–orbit splittings, satellites or widths. The structures were relaxed beforehand in our DFT code's r²SCAN. The runs have the one k-point (¼, ¼, 0), 0.2 eV of Gaussian smearing and no spin. The electron goes to the Fermi level, so the cell stays neutral. The hole's periodic images are removed by this study's own model of a Gaussian charge between grounded plates, with the oxide's calculated optical permittivity. The metal's electrons screen the hole, partly on its own atom, whose gain is counted in the bands within about 1 eV of the Fermi level. Holes are made only in the metal and within about 5.5 Å of it, since in so small a cell a further one and its images can pull the oxide's conduction band down to the Fermi level. The defect has the lowest form that a search found near its site, from starts that were built by rule or proposed by learned potentials. It's named as it was built, and its bonds show what it became. Only a few of the added and near atoms have a hole. Most near ones were picked for a bond to an added atom or for the largest change of their potential in our DFT code, so they aren't typical. The Fermi level sets its charge. Its own images are removed by that model too, with the static permittivity and a charge that is fitted to the far atoms' levels. Each binding energy is calculated as a difference from the same line in a gas, and put on an absolute scale by the measured O 1s at 539.9 eV in H₂O (as given in Huang, J. Chem. Theory Comput., 20, 7990, 2024). A shift uses no measured value. Against measurements, this study's HSE06 values (r²SCAN's at metals) were off on average by 0.32 eV (28.4%) in 55 shifts of atoms at interfaces or defects (with the right sign in 50 of the 51 of 0.3 eV or more), 0.33 eV (12.1%) in 16 shifts between layers (with the right sign in 16 of the 16 of 0.3 eV or more) and 0.42 eV (42% of a typical shift of 1 eV) in 38 lines counted from another element's or from a metal's Fermi level. Our marks are 25% with nine right signs in ten for each of the first two groups, and 0.5 eV for the third. By those, the first misses. Without GeO₂'s values, whose miss led us to change Ge's PAW file, the first group was 0.29 eV (26.6%) off, and the first misses. 49 more measured values have no calculated one. A measured peak's assignment to a bonding is itself often inferred, and some were measured on another shell, as Ga's and Ge's 3d. Of the shifts in the first two groups, O's 12 were 0.50 eV (32.1%) off. As a test of the frozen core, HSE06's shifts between gas molecules were set against all-electron ΔSCF in PySCF: O 1s was, on average over 15 shifts, 0.02 eV (1%) off. Each value is one atom's, in one small model, and atoms of one bonding differ by a few tenths of an eV in a glass. The core is frozen but for the hole."], "members": [{"member": "a vacancy of O (built at O132), 2.0 Å into the monoclinic HfO₂(001) from the electrode's outer plane at interface 1: O162, 2.6 Å from the defect's centre, with bonds to four Hf", "note": "With the defect, N121 lies 2.4 Å from its own site in the clean stack; N121 has moved onto the site of O132.", "r²SCAN": -0.06, "LAK": -0.05, "PBEsol": -0.04}, {"member": "a vacancy of O (built at O308), 1.9 Å into the monoclinic HfO₂(001) from the electrode's outer plane at interface 2: O303, 2.5 Å from the defect's centre, with bonds to two Hf", "note": "With the defect, N7 lies 1.8 Å from its own site in the clean stack; N7 has moved onto the site of O308.", "r²SCAN": -0.36, "LAK": -0.38, "PBEsol": -0.31}], "agreement": {"margin": 0.1, "all methods": {"on_each_member's_sign": {"agree": 1, "disagree": 0, "too_close_to_tell": 1}, "on_each_pair's_order": {"agree": 1, "disagree": 0}}, "LAK against r²SCAN": {"on_each_member's_sign": {"agree": 1, "disagree": 0, "too_close_to_tell": 1}, "on_each_pair's_order": {"agree": 1, "disagree": 0}, "mean_difference": -0.005, "mean_absolute_difference_as_percent_of_the_mean_size": 7.1, "mean_absolute_difference_in_changes_between_members_as_percent_of_their_mean_size": 10.0}, "PBEsol against r²SCAN": {"on_each_member's_sign": {"agree": 1, "disagree": 0, "too_close_to_tell": 1}, "on_each_pair's_order": {"agree": 1, "disagree": 0}, "mean_difference": 0.035, "mean_absolute_difference_as_percent_of_the_mean_size": 16.7, "mean_absolute_difference_in_changes_between_members_as_percent_of_their_mean_size": 10.0}}}, {"quantity": "the change that the defect makes in an atom's Ta 4f binding energy, in eV", "methods_and_checks": ["XPS binding energies by ΔSCF in VASP 6.6.1, with plane waves to 420 eV and PAW potentials, in the meta-GGA r²SCAN, the meta-GGA LAK and the GGA PBEsol, each self-consistent. A binding energy is the total energy with one core electron taken from one atom, less the ground state's, with the atoms held. The valence electrons relax about the hole. The hole is spherical and has no spin, and the other core electrons are frozen, so there are no multiplets, spin–orbit splittings, satellites or widths. The structures were relaxed beforehand in our DFT code's r²SCAN. The runs have the one k-point (¼, ¼, 0), 0.2 eV of Gaussian smearing and no spin. The electron goes to the Fermi level, so the cell stays neutral. The hole's periodic images are removed by this study's own model of a Gaussian charge between grounded plates, with the oxide's calculated optical permittivity. The metal's electrons screen the hole, partly on its own atom, whose gain is counted in the bands within about 1 eV of the Fermi level. Holes are made only in the metal and within about 5.5 Å of it, since in so small a cell a further one and its images can pull the oxide's conduction band down to the Fermi level. The defect has the lowest form that a search found near its site, from starts that were built by rule or proposed by learned potentials. It's named as it was built, and its bonds show what it became. Only a few of the added and near atoms have a hole. Most near ones were picked for a bond to an added atom or for the largest change of their potential in our DFT code, so they aren't typical. The Fermi level sets its charge. Its own images are removed by that model too, with the static permittivity and a charge that is fitted to the far atoms' levels. Each binding energy is calculated as a difference from the same line in a gas. A shift uses no measured value. Against measurements, this study's HSE06 values (r²SCAN's at metals) were off on average by 0.32 eV (28.4%) in 55 shifts of atoms at interfaces or defects (with the right sign in 50 of the 51 of 0.3 eV or more), 0.33 eV (12.1%) in 16 shifts between layers (with the right sign in 16 of the 16 of 0.3 eV or more) and 0.42 eV (42% of a typical shift of 1 eV) in 38 lines counted from another element's or from a metal's Fermi level. Our marks are 25% with nine right signs in ten for each of the first two groups, and 0.5 eV for the third. By those, the first misses. Without GeO₂'s values, whose miss led us to change Ge's PAW file, the first group was 0.29 eV (26.6%) off, and the first misses. 49 more measured values have no calculated one. A measured peak's assignment to a bonding is itself often inferred, and some were measured on another shell, as Ga's and Ge's 3d. As a test of the frozen core, HSE06's shifts between gas molecules were set against all-electron ΔSCF in PySCF: Ta 4f was, in one shift, 0.02 eV (1%) too small. Each value is one atom's, in one small model, and atoms of one bonding differ by a few tenths of an eV in a glass. The core is frozen but for the hole."], "members": [{"member": "a vacancy of O (built at O132), 2.0 Å into the monoclinic HfO₂(001) from the electrode's outer plane at interface 1: Ta129, 2.0 Å from the defect's centre, with bonds to five N", "note": "With the defect, N121 lies 2.4 Å from its own site in the clean stack; N121 has moved onto the site of O132.", "r²SCAN": -0.05, "LAK": -0.06, "PBEsol": -0.04}, {"member": "a vacancy of O (built at O308), 1.9 Å into the monoclinic HfO₂(001) from the electrode's outer plane at interface 2: Ta26, 2.1 Å from the defect's centre, with bonds to five N", "note": "With the defect, N7 lies 1.8 Å from its own site in the clean stack; N7 has moved onto the site of O308.", "r²SCAN": -0.29, "LAK": -0.24, "PBEsol": -0.33}], "agreement": {"margin": 0.1, "all methods": {"on_each_member's_sign": {"agree": 1, "disagree": 0, "too_close_to_tell": 1}, "on_each_pair's_order": {"agree": 1, "disagree": 0}}, "LAK against r²SCAN": {"on_each_member's_sign": {"agree": 1, "disagree": 0, "too_close_to_tell": 1}, "on_each_pair's_order": {"agree": 1, "disagree": 0}, "mean_difference": 0.02, "mean_absolute_difference_as_percent_of_the_mean_size": 17.6, "mean_absolute_difference_in_changes_between_members_as_percent_of_their_mean_size": 25.0}, "PBEsol against r²SCAN": {"on_each_member's_sign": {"agree": 1, "disagree": 0, "too_close_to_tell": 1}, "on_each_pair's_order": {"agree": 1, "disagree": 0}, "mean_difference": -0.015, "mean_absolute_difference_as_percent_of_the_mean_size": 14.7, "mean_absolute_difference_in_changes_between_members_as_percent_of_their_mean_size": 20.8}}}]}